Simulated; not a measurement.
{"formula": "Rb3IrF7", "space_group": "Cm", "property": "relaxed structure and formation energy", "method": {"name": "r²SCAN", "program": "Our DFT code, and our DFT code for spin–orbit coupling, in r²SCAN's locally collinear form", "known_error": "On oxides and halides in our tests, it missed measured formation enthalpies by 0.07 eV per atom and volumes by 1% on average. Its competing phases and elements may have used any of our builds. Put on one zero, their energies agreed within 0.13 meV per atom in nine of ten, but about one magnetic run in fifty ended in another state."}, "notes": ["The values with spin–orbit coupling rest on a further run, with no atom moved and the spins started along c. All the others leave it out. In our tests on six compounds, our DFT code and VASP differed by 0.01 eV per atom on average in the coupling's effect on the formation energy.", "The hull is built from a list of measured and predicted phases of these elements, in the same method. Most of those were relaxed by a learned potential and then loosely by DFT, which in a few left the potential's cell as it was.", "In our tests the cohesive energies of 22 transition metals missed by 0.4 eV per atom on average, and a compound carries its elements' errors in proportion.", "A label such as Rb1 counts that element's sites, in the structure's order.", "The formation energy is relative to bcc Rb, fcc Ir and F₂ molecules.", "Our list of phases has no other structure of this formula, so none was compared.", "The magnetic orders were compared without spin–orbit coupling, which is strong on Ir, and can change which is lowest.", "r²SCAN can choose the wrong magnetic order, or give one to a crystal that really has none."], "caution": "Some of these results are doubtful; see the notes after them.", "structure": {"cell": {"a": 7.493, "b": 8.074, "c": 7.185, "beta": 107.39}, "sites": [["Rb", "2a", 0, 0, 0], ["Rb", "4b", 0.1133, 0.2649, 0.5408], ["Ir", "2a", 0.5012, 0, 0.0467], ["F", "2a", 0.3929, 0, 0.2704], ["F", "2a", 0.6031, 0, 0.8222], ["F", "2a", 0.9103, 0, 0.6044], ["F", "4b", 0.1724, 0.33, 0.1803], ["F", "4b", 0.3293, 0.1676, 0.908]], "relaxed_in": "r²SCAN", "before_relaxation": {"source": "a calculated one from the Alexandria database", "space_group": "Cm", "cell": {"a": 8.387, "b": 8.428, "c": 7.154, "beta": 114.35}, "sites": [["Rb", "2a", 0, 0, 0], ["Rb", "4b", 0.0326, 0.2668, 0.5331], ["Ir", "2a", 0.5029, 0, 0.0288], ["F", "2a", 0.3721, 0, 0.2074], ["F", "2a", 0.6327, 0, 0.8516], ["F", "2a", 0.9074, 0, 0.6079], ["F", "4b", 0.149, 0.3277, 0.2009], ["F", "4b", 0.3534, 0.1662, 0.8473]]}}, "values": {"formation_energy_eV_per_atom": -2.463, "energy_above_hull_meV_per_atom": 51, "cohesive_energy_eV_per_atom": 3.87, "band_gap_eV": 0.64, "gap_is_direct": true, "least_direct_gap_eV": 0.64, "density_g_per_cm3": 4.66, "volume_Å3_per_atom": 18.85, "magnetic_order": "ferromagnetic", "kind_of_order_is_decided_in_this_method": false, "net_moment_μB_per_formula_unit": 1.0, "formation_energy_with_spin_orbit_eV_per_atom": -2.489, "band_gap_with_spin_orbit_eV": 0.79, "dimensions_of_bonding": 3, "is_polar": true, "nearest_neighbours_Å": {"Ir–F": 1.93, "Rb–F": 2.72}, "neighbours": {"Rb1": "11 F at 2.72 to 3.39 Å", "Rb2": "6 F at 2.74 to 2.86 Å [1 more F at 3.62 Å]", "Ir": "6 F (4 at 1.93, 1 at 1.98 and 1 at 2.01 Å) [IrF₆ octahedron, angles 87 to 93°]", "F1, F2 and F5": "1 Ir at 1.93 to 2.01 Å and 3 Rb at 2.76 to 3.05 Å", "F3": "5 Rb (1 at 2.72, 2 at 2.74 and 2 at 2.86 Å)", "F4": "1 Ir at 1.93 Å and 3 Rb (1 at 2.80, 1 at 3.07 and 1 at 3.39 Å)"}, "shortest_distances_of_other_pairs_Å": {"Rb–Ir": 3.67, "Rb–Rb": 3.75}, "lowest_mixture_of_other_formulas": [{"formula": "Rb2IrF6", "space_group": "P-3m1", "share_of_atoms": 0.818, "formation_energy_eV_per_atom": -2.434, "structure_is_from": "the Materials Project"}, {"formula": "RbF", "space_group": "Fm-3m", "share_of_atoms": 0.182, "formation_energy_eV_per_atom": -2.87, "structure_is_from": "the Materials Project"}], "energy_above_that_mixture_meV_per_atom": 51}, "notes_on_the_results": {"notes": ["DFT reaches this structure both by itself and after a learned potential has taken the relaxation's first steps. No distortion of lower symmetry was looked for, except any that an order of spins or orbitals brings, so the crystal may be unstable against one.", "The lowest orders that were compared lie within 1 meV per magnetic atom of each other, so in this method the crystal would order only below about 10 K, if at all, unless other pairs of spins couple more strongly.", "The crystal's relaxation moved far from the starting structure.", "The magnetic order is undecided, since the lowest states are too close to rank with confidence.", "The band gap is direct, at the zone-boundary point k = (0, 1, 0). Both edges of the gap belong to the minority spin. The conduction bands are as low at Γ, to within 0.01 eV. Here k is in the reciprocal axes of the conventional cell.", "Without a U, the gap in r²SCAN of a compound with moments on an open d shell can be several times too narrow.", "Spin–orbit coupling takes its largest spin moment from 0.52 to 0.08 μB.", "The two runs' gaps are 0.82 eV with the coupling and 0.67 eV without it, and the gap that is given adds that change to the ground state's own.", "With spin–orbit coupling, Ir's spin density can point many ways within each atom, and r²SCAN has no unique form for that. The run with it takes the locally collinear form, which follows the spin's direction at each point. The gap and Ir's spin can depend strongly on that choice, and on the code. The projected form, which is our DFT code's default and takes only the spin along one axis, tends to give narrower gaps, and the multicollinear form wider ones. None is known to be the most accurate. We haven't tested this form's energies or densities of states against another code."]}, "run_times": {"relaxation_and_ground_state": ["The learned potential PET-MAD, first guess at the structure, which DFT may not use (11 atoms): 10 s on 4 vCPUs (AMD EPYC).", "Our DFT code, r²SCAN single point, 7 runs (11 atoms): from 16 s (100 k-points, light settings) to 32 s (45 k-points, spin-polarised) on 4 vCPUs (Intel Xeon), summing to 3.2 min.", "Our DFT code, r²SCAN single point, 14 runs (spin-polarised): from 9 s (22 atoms, 48 k-points, light settings) to 34 s (22 atoms, 100 k-points) on 16 vCPUs, summing to 6.1 min.", "Our DFT code, r²SCAN relaxation, 5 runs (spin-polarised): from 19 s (11 atoms, 45 k-points, 2 steps) to 43 s (22 atoms, 48 k-points, 12 steps) on 16 vCPUs, summing to 2.4 min.", "Our DFT code, r²SCAN single point with band energies, 2 runs (11 atoms, 200 k-points, spin-polarised): 37 s (bands at 21 k-points) and 48 s (bands at 174 k-points) on 16 vCPUs (Intel Xeon).", "Our DFT code, r²SCAN single point with band energies (11 atoms, 63 k-points, bands at 16 k-points, spin-polarised): 88 s on 4 vCPUs (Intel Xeon).", "Our DFT code, r²SCAN+SOC single point with band energies (11 atoms, 63 k-points, bands at 16 k-points, with a search for the band edges over many further k-points): 8.6 min on 4 vCPUs (Intel Xeon).", "Together these used 3.6 vCPU-hours."]}}